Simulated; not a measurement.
{"formula": "C3H6MnN4O4", "space_group": "Pca2_1", "property": "band gap", "method": {"name": "HSE06, without phonons or spin–orbit coupling", "program": "dft"}, "notes": ["Excitations within a partly filled d shell can absorb light far below this gap.", "Coordinates of k are in the reciprocal axes of the conventional cell.", "The remaining notes are on the crystal's structure and ground state.", "r²SCAN+rVV10 can choose the wrong magnetic order, or give one to a crystal that really has none."], "caution": "The crystal's structure or ground state is in some doubt; see the notes after the results.", "values": {"band_gap_eV": 4.77, "gap_type": "indirect, but nearly direct", "valence_top_at": "zone-boundary point k = (0.5, 0, 0)", "conduction_bottom_at": "zone-boundary point k = (0, 0.5, 0)", "least_direct_gap_eV": 4.79, "least_direct_gap_at": "zone-boundary point k = (0, 0.5, 0)"}, "structure": {"cell": {"a": 9.741, "b": 8.371, "c": 8.108}, "sites": [["Mn", "4a", 0.0617, 0.2474, 0], ["C", "4a", 0.1849, 0.9913, 0.4661], ["C", "4a", 0.2477, 0.7021, 0.423], ["C", "4a", 0.2496, 0.8667, 0.855], ["O", "4a", 0.0442, 0.2464, 0.7287], ["O", "4a", 0.0657, 0.9675, 0.5217], ["O", "4a", 0.0718, 0.2669, 0.2626], ["O", "4a", 0.2506, 0.1179, 0.4949], ["N", "4a", 0.1413, 0.632, 0.4984], ["N", "4a", 0.1465, 0.6021, 0.9146], ["N", "4a", 0.1836, 0.4852, 0.5371], ["N", "4a", 0.1899, 0.468, 0.986], ["H", "4a", 0.0018, 0.3299, 0.3241], ["H", "4a", 0.0546, 0.1497, 0.6622], ["H", "4a", 0.0903, 0.3306, 0.6645], ["H", "4a", 0.1486, 0.2498, 0.3362], ["H", "4a", 0.1442, 0.8998, 0.8265], ["H", "4a", 0.1907, 0.8682, 0.2403]], "relaxed_in": "r²SCAN+rVV10", "starting_structure": "a measured one from the Crystallography Open Database"}, "ground_state": {"method": "r²SCAN+rVV10", "program": "dft", "energy_above_hull_meV_per_atom": 175, "band_gap_eV": 2.84, "magnetic_order": "antiferromagnetic"}, "notes_on_the_results": {"notes": ["The remaining notes are on the crystal's structure and ground state.", "In rougher runs, whose k-points may differ, another magnetic order lies only 2.5 meV per Mn above the one that is given, and has a gap in r²SCAN+rVV10 that is about 0.3 eV narrower."], "on_the_method": {"known_error": "We have no test on such salts of divalent manganese, and in our tests on ten ionic halides without moments, to which it gave 4 to 6 eV, HSE06 was 1.1 to 2.6 eV narrower than the measured band gap."}}, "run_times": {"this_property": ["HSE06 single point with band energies (72 atoms, 3×3×3 k-mesh, bands at 8 k-points, spin-polarised): 2.6 min on 32 vCPUs (AMD EPYC)."]}}